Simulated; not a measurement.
{"formula": "MgZn2P2", "space_group": "P-3m1", "property": "Seebeck coefficient against doping and temperature", "of": {"carriers": "electrons"}, "method": {"name": "Boltzmann equation at a constant relaxation time, on r²SCAN's bands with spin–orbit coupling", "program": "The DFT code and BoltzTraP2 26.3.1", "known_error": "In our tests on 18 doped crystals with gaps under 1 eV in r²SCAN, it missed 76 measured coefficients by 24 μV/K in the median, and nine in ten by under 100."}, "notes": ["BoltzTraP2 interpolated the bands from 575 k-points that symmetry leaves distinct, and misses further points near the edges by about 1 meV.", "Each mass is that of one parabolic band with as many electrons and the same conductivity or Seebeck coefficient. Those are of the electrons alone, and count the undoped crystal's own among them.", "The values without an axis are for grains of all orientations side by side.", "While one sign of carrier conducts, the coefficient depends on how the relaxation time changes with energy, and not on its length. The second set of values has scattering in proportion to the density of states, which in doped crystals missed measurements by more, nearly always falling short, and sometimes had the wrong sign.", "Doping only moves the Fermi level in the static crystal's bands, which is crude at 10²¹ per cm³. Phonon drag and polarons are left out, and whether the crystal can be so doped or so heated isn't calculated."], "caution": "Some of these results are doubtful; see the notes after them.", "values": {"net_doping_per_cm3": [1e+18, 1e+19, 1e+20, 1e+21], "seebeck_coefficient_microvolt_per_K": {"300 K": [-473, -279, -114, -40], "600 K": [-580, -384, -202, -76], "900 K": [-557, -450, -261, -106]}, "seebeck_coefficient_with_scattering_by_density_of_states_microvolt_per_K": {"300 K": [-418, -226, -67, -29], "600 K": [-508, -311, -129, -47], "900 K": [-514, -371, -184, -67]}, "seebeck_coefficient_by_axis_microvolt_per_K": {"a": {"300 K": [-476, -282, -118, -43], "600 K": [-590, -393, -212, -81], "900 K": [-572, -461, -272, -111]}, "c": {"300 K": [-468, -273, -104, -28], "600 K": [-559, -362, -177, -58], "900 K": [-514, -420, -231, -87]}}, "conductivity_over_relaxation_time_1e18_per_ohm_m_s": {"300 K": [0.12, 1.2, 11, 88], "600 K": [0.11, 1.1, 10, 86], "900 K": [0.12, 0.99, 9.6, 84]}, "conductivity_over_relaxation_time_by_axis_1e18_per_ohm_m_s": {"a": {"300 K": [0.12, 1.2, 11, 110], "600 K": [0.11, 1.1, 11, 100], "900 K": [0.14, 1.1, 11, 100]}, "c": {"300 K": [0.12, 1.2, 10, 51], "600 K": [0.097, 0.96, 8.8, 50], "900 K": [0.099, 0.78, 7.3, 48]}}, "undoped_seebeck_coefficient_microvolt_per_K": {"600 K": -468, "900 K": -318}, "undoped_seebeck_coefficient_with_scattering_by_density_of_states_microvolt_per_K": {"600 K": -628, "900 K": -406}, "undoped_seebeck_coefficient_by_axis_microvolt_per_K": {"a": {"600 K": -485, "900 K": -347}, "c": {"600 K": -432, "900 K": -241}}, "undoped_conductivity_over_relaxation_time_1e18_per_ohm_m_s": {"600 K": 0.0017, "900 K": 0.062}, "undoped_conductivity_over_relaxation_time_by_axis_1e18_per_ohm_m_s": {"a": {"600 K": 0.0017, "900 K": 0.067}, "c": {"600 K": 0.0015, "900 K": 0.052}}, "undoped_carriers_of_each_sign_per_cm3": {"600 K": 1.2e+16, "900 K": 4.6e+17}, "fermi_level_above_the_conduction_band_bottom_eV": {"300 K": [-0.08, -0.01, 0.08, 0.3], "600 K": [-0.21, -0.09, 0.05, 0.29], "900 K": [-0.37, -0.2, -0.01, 0.28]}, "conductivity_mass_in_electron_masses": {"300 K": [0.24, 0.24, 0.25, 0.32], "600 K": [0.26, 0.26, 0.27, 0.33], "900 K": [0.28, 0.28, 0.29, 0.34]}, "seebeck_mass_in_electron_masses": {"300 K": [0.85, 0.86, 0.91, 1.4], "600 K": [0.98, 0.99, 1.1, 1.3], "900 K": [1.1, 1.1, 1.2, 1.3]}, "highest_power_factor_over_relaxation_time_1e10_W_per_m_K2_s": {"300 K": 19, "600 K": 56, "900 K": 99}, "doping_at_that_power_factor_per_cm3": {"300 K": 5e+20, "600 K": 5e+20, "900 K": 6e+20}, "seebeck_coefficient_at_that_power_factor_microvolt_per_K": {"300 K": -63, "600 K": -108, "900 K": -136}, "with_a_coefficient_of_at_least_100_microvolt_per_K": {"highest_power_factor_over_relaxation_time_1e10_W_per_m_K2_s": {"300 K": 14}, "doping_at_that_power_factor_per_cm3": {"300 K": 1e+20}, "seebeck_coefficient_at_that_power_factor_microvolt_per_K": {"300 K": -100}}, "gap_of_these_bands_eV": 0.92}, "structure": {"cell": {"a": 3.922, "c": 6.484}, "sites": [["Mg", "1a", 0, 0, 0], ["Zn", "2d", "1/3", "2/3", 0.3675], ["P", "2d", "1/3", "2/3", 0.7562]], "relaxed_in": "r²SCAN", "starting_structure": "a calculated one, made by putting other elements into a structure from the Materials Project or the Crystallography Open Database and relaxing it with the learned potential PET-OMat"}, "ground_state": {"method": "r²SCAN", "program": "dft", "energy_above_hull_meV_per_atom": 0, "magnetic_order": "none"}, "notes_on_the_results": {"notes": ["The undoped crystal's own electrons and holes change the coefficient by 10 μV/K or more up to 10¹⁸ per cm³ at 900 K, and the second set's often at heavier doping and lower temperature too. Those values hang on the gap, and on giving electrons and holes the same relaxation time. r²SCAN usually makes a gap too narrow. HSE06 gives these bands a gap of 1.22 eV.", "The bands have a gap of 0.92 eV, against a gap of 0.93 eV without spin–orbit coupling.", "Within 0.3 eV of their bottom, the conduction bands have minima at a point near k = (0.42, 0, 0.35) (6 valleys) and at M (3 valleys, 0.18 eV higher). Here k is in the reciprocal axes of the conventional cell. Valleys with a barrier of under 15 meV between them count as one.", "The undoped values hang on the gap, and the coefficient above all on the assumption that electrons and holes have the same relaxation time. At 600 K they hold only for a perfect crystal, since a real one's defects can outnumber so few carriers. At 300 K the gap is too wide for the sums to give them.", "The highest power factor is sought among the dopings of 10¹⁷ to 10²¹ per cm³ that give the coefficient the carriers' own sign, and leave the Fermi level within 0.5 eV of the gap. At 300 K its coefficient is under 100 μV/K in size, so the carriers' own conduction of heat would leave a poor thermoelectric.", "The remaining notes are on the crystal's structure and ground state.", "At its size, the gap in r²SCAN is typically 20 to 40% too narrow, by our tests, and can be under half the real one."]}, "run_times": {"this_property": ["r²SCAN+SOC single point with band energies (5 atoms, 144 k-points, bands at 54 k-points): 12 s on 4 vCPUs (AMD EPYC).", "r²SCAN+SOC single point with band energies, 3 runs (5 atoms, 144 k-points): from 9 s (bands at 196 k-points) to 9 s (bands at 110 k-points) on 16 vCPUs (AMD EPYC), summing to 27 s.", "BoltzTraP2, band interpolation and Boltzmann transport (5 atoms, 7 bands, 575 irreducible k-points): 27 s on 4 vCPUs (AMD EPYC).", "BoltzTraP2, band interpolation and search for valleys (5 atoms, 7 bands, 575 irreducible k-points): 24 s on 4 vCPUs (Intel Xeon).", "Together these used 11 vCPU-minutes."]}}